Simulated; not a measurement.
{"title": "HF replacing OH on (*N)₂(*NH)Si(OH), on β-Si₃N₄(0001) with 6.0 NH₂ and 6.0 NH per nm²", "sort": "exchange of an end group", "process": "chemical etching, by neutral molecules or atoms in a vacuum, with no ions, light or solvent", "equation": "(*N)₂(*NH)Si(OH) + HF(g) → (*N)₂(*NH)SiF + H₂O(g)", "notation": "A star marks an atom that is bound to the rest of the solid, a dot a dangling bond, and (g) one molecule or atom in the gas.", "surface": "β-Si₃N₄(0001) with 6.0 NH₂ and 6.0 NH per nm². On the reacting Si atom, OH took the place of NH₂.", "molecules": ["HF, hydrogen fluoride"], "series": [{"series": "A molecule breaks one of a surface atom's bonds (the proton's relay: none; the surface: β-Si₃N₄(0001) with 6.0 NH₂ and 6.0 NH per nm²; the site: 1; the bond: to OH; the atom's end groups: (OH); the atom's bonds to the solid: 3)", "what_changes": "the etchant", "here": "HF"}, {"series": "A molecule breaks one of a surface atom's bonds (the etchant: HF; the surface: β-Si₃N₄(0001) with 6.0 NH₂ and 6.0 NH per nm²; the site: 1; the bond: to OH; the atom's end groups: (OH); the atom's bonds to the solid: 3)", "what_changes": "the proton's relay", "here": "none"}, {"series": "A molecule breaks one of a surface atom's bonds (the etchant: HF; the proton's relay: none; the surface: β-Si₃N₄(0001) with 6.0 NH₂ and 6.0 NH per nm²; the site: 1; the atom's bonds to the solid: 3; the kind of bond: an end group's)", "what_changes": "the atom's end groups", "here": "(OH), bond to OH"}, {"series": "A molecule breaks one of a surface atom's bonds (the etchant: HF; the proton's relay: none; the atom's end groups: (OH); the atom's bonds to the solid: 3; the kind of bond: an end group's)", "what_changes": "the surface and its site", "here": "β-Si₃N₄(0001) with 6.0 NH₂ and 6.0 NH per nm²; site 1; (*N)₂(*NH)Si(OH); bond to OH"}], "method": {"slab": "The slab was cut from the bulk crystal, with five atomic planes. Its lowest layers are held at the bulk's places, and their cut bonds are capped with H. Its top was annealed with the learned potential PET-MAD-S 1.6, and r²SCAN+rVV10 then chose among several forms. For this record DFT relaxed all but the 60 held atoms of the slab's 158 (Si₄₅N₆₈H₄₄O), in a periodic cell of 13.16 by 13.16 Å at 120° (1.50 nm²) that is 25 Å high. The cell's sides and the held atoms' places were set beforehand, with our DFT code, another plane-wave PAW code.", "dft": "Plane-wave PAW DFT in VASP 6.6.1, with a cutoff of 500 eV, the Γ point alone, Gaussian smearing of 0.01 eV and a dipole correction. Each gas is one molecule in a box, at the same cutoff. The PAW datasets are VASP's F_GW_new, H_GW, N_GW_new, O_GW_new and Si, whose projectors are applied in real space on slabs. Structures were converged on r²SCAN+rVV10's own forces, to 0.03 eV/Å unless a doubt says otherwise, by our optimiser, in which a learned potential only chooses the next point. Each energy is then a single point from a fresh start, with its total moment held at a whole number. Where a closed shell on a slab had orbitals that polarise easily, or a narrow gap, a start with opposed moments was tried too, and a triplet if that won, if the gap was narrow or, in r²SCAN+rVV10, if one atom had filled and empty levels close together. A molecule with a small gap was tried at other total moments. Other methods began from r²SCAN+rVV10's moments, and on a slab kept an open shell's total. The lowest state is given, and that search can miss a lower one. The values in HSE06-D3(BJ), rev-vdW-DF2 and RPBE are such single points on r²SCAN+rVV10's structures, and not those methods' own minima or saddles. RPBE has no dispersion term, so can put a state that dispersion binds, as it does a large adsorbed molecule, far too high. Short launches in RPBE start each run, seed its spins, and print the charges of r²SCAN+rVV10's orbitals, which they then hold still. Their energies and forces, of which VASP can warn, aren't used. HSE06's exact exchange is on VASP's coarser grid (PRECFOCK = Fast), which by an estimate puts about 1% of such cases off by 0.02 to 0.05 eV, or over 10% of a small value.", "search": "Paths were searched with the potential PET-MAD (PET-MAD-S 1.6, learned from r²SCAN without spin), with D3(BJ) added. From 1 choice of reacting atoms it relaxed 151 poses with the bonds half made, tried to climb from 1 of them to saddles, and drove the bonds from 16 other starts, and found 4 paths, repeats included. One of the lowest paths was then tried in DFT. Each saddle has a negative curvature in DFT, and was followed down on both sides. A lower path, or another reaction altogether, may exist. Any barrier between the gas and the path's start wasn't searched for in DFT. Beside those counts, a second search from 21 new starts, with another learned potential, offered DFT no further path. The lowest product was also sought by a second search, from new starts. Adsorbed forms were then sought again, by 113 relaxations on PET-MAD, this time also keeping those in which a proton passes to a base. Some began on the nearby NH₂ groups, which was only tried for hydrogen halides. DFT relaxed 1 of the new forms.", "clusters": "A value “on a cluster” is the slab's in HSE06-D3(BJ), plus the named method's less HSE06-D3(BJ)'s on H8FN3OSi, which is cut from each structure around the reacting atoms, with H on its 5 cut bonds. A gas is its own cluster. Those runs are PySCF's, all-electron and scalar-relativistic (X2C), with density fitting and no counterpoise correction. The functionals are in x2c-TZVPPall with added diffuse functions, and the VV10 and rVV10 terms are evaluated on densities that were converged without them. CCSD(T) is on restricted Hartree–Fock orbitals in x2c-TZVPPall, with a frozen core, and without the empty natural orbitals that MP2 and HSE06 hardly fill. MP2 adds those orbitals and the step to x2c-QZVPPall with diffuse functions, without extrapolating. Whatever the cluster leaves out, such as most of a molecule's binding by dispersion, stays the hybrid's. As a test of the cut, the change from r²SCAN+rVV10 to HSE06-D3(BJ) in the barrier differs by 0.02 eV between cluster and slab, or 1% of that value. In six steps of deposition, ωB97M-V's values on a cluster lay a mean 0.07 eV (6%) from its values on the whole slab in our DFT code, mostly binding more, and 0.19 eV (25%) for one adsorption.", "zero_point_terms": "They are harmonic, from the vibrations of 9 atoms at and around the reacting bonds, with all the others held. DFT's are from central differences of 0.03 Å, which soften the turning of an X–H, so that a free H₂'s or HF's reads up to about 200i cm⁻¹. "}, "known_errors": ["Where 17 saddles from the same search were set against experiments, mostly for small molecules on silicon and metals, r²SCAN+rVV10's energy from the gas was off by 0.38 eV on average (70% of their mean size), and too low in 16. Against seven measured activation energies of eliminations from silanes, halodisilanes and germanes in the gas, r²SCAN+rVV10 with zero-point terms was off by 0.18 eV on average (8%), and missed our mark on the changes between like reactions (0.28 eV off, or about 100% of their mean size). On those molecules ωB97M-V (7%) and CCSD(T) (5%) met our marks. The highest step of one atom's removal didn't predict the measured activation energies of eight whole etches of Si and SiO₂, and missed our mark. Three of those, all by halogens or their atoms, had a stage for which no path to a stable product was found, and the other five were off by 0.8 eV on average (about 80%). These checks, and any counts of repeated searches, are from calculations in our DFT code, another code. The quickest 26 of 28 steps that were searched afresh in both codes had the same sort of outcome, though in one a search found only a part of the path. Their r²SCAN+rVV10 barriers and other energies differed by a mean 0.018 eV (under 2%), and by at most 0.05 eV but for two reaction energies (0.13 and 0.28 eV), whose searches probably found different products. The other 2 weren't compared.", "In a random 44 steps with a whole barrier, a harder search from another seed moved that by a mean 0.04 eV (3%), and lowered no highest saddle by over 0.05 eV, but in two it found only a barrier 0.3 or 0.5 eV (5 or 48%) higher. Of eight with a partial or stray path, it lowered one by 1.05 eV (75% of those barriers' mean). Of 11 with no barrier, it gave a saddle in one. ", "Energies are electronic ones, extrapolated to no smearing, with no zero-point, thermal or entropy terms and no spin–orbit coupling. They hold for this slab and coverage, and the slab's size wasn't varied for this case.", "A lower adsorbed form may still lie nearby. "], "doubts": ["The crystal's own narrow channels run straight through the slab, to its held back."], "reacting_bonds": {"mechanism_searched": "The reacting Si atom gains F, and the O atom from which it parts gains H.", "site_and_mechanism": "directly", "bonds_to_form": ["Si85–F159", "O157–H160"], "bonds_to_break": ["F159–H160", "Si85–O157"]}, "outcome": "One saddle was found on the path.", "values": [{"quantity": "barrier", "definition": "The energy of the saddle less that of the path's start.", "eV": {"r²SCAN+rVV10": 1.65, "CCSD(T) on a cluster": 1.75, "HSE06-D3(BJ)": 1.75, "rev-vdW-DF2": 1.62, "RPBE": 1.85, "ωB97M-V on a cluster": 1.66}, "agreement": "The slab's 3 methods with dispersion span 0.13 eV, or 8% of r²SCAN+rVV10's value.", "zero_point_term_to_add_eV": {"r²SCAN+rVV10": 0.02}}, {"quantity": "saddle's energy from the gas", "definition": "The energy of the saddle less that of the reactants apart. It's negative where the saddle lies below the gas's level.", "eV": {"r²SCAN+rVV10": 0.92, "CCSD(T) on a cluster": 1.13, "HSE06-D3(BJ)": 1.08, "rev-vdW-DF2": 0.93, "RPBE": 1.41, "ωB97M-V on a cluster": 1.01}, "agreement": "The slab's 3 methods with dispersion agree on the sign, and span 0.16 eV, or 17% of r²SCAN+rVV10's value. RPBE, without dispersion, has the same sign as r²SCAN+rVV10.", "zero_point_term_to_add_eV": {"r²SCAN+rVV10": 0.1}}, {"quantity": "reverse barrier", "definition": "The energy of the saddle less that of the path's end.", "eV": {"r²SCAN+rVV10": 1.73, "CCSD(T) on a cluster": 1.82, "HSE06-D3(BJ)": 1.77, "rev-vdW-DF2": 1.61, "RPBE": 1.86, "ωB97M-V on a cluster": 1.72}, "agreement": "The slab's 3 methods with dispersion span 0.16 eV, or 9% of r²SCAN+rVV10's value.", "zero_point_term_to_add_eV": {"r²SCAN+rVV10": 0.0}}, {"quantity": "adsorption energy", "definition": "The energy of the path's start less that of the reactants apart. It's negative where the gas binds, before it reacts. Only places near the reacting sites were searched.", "eV": {"r²SCAN+rVV10": -0.73, "CCSD(T) on a cluster": -0.62, "HSE06-D3(BJ)": -0.67, "rev-vdW-DF2": -0.69, "RPBE": -0.44, "ωB97M-V on a cluster": -0.65}, "agreement": "The slab's 3 methods with dispersion agree on the sign, and span 0.06 eV, or 8% of r²SCAN+rVV10's value. RPBE, without dispersion, has the same sign as r²SCAN+rVV10.", "zero_point_term_to_add_eV": {"r²SCAN+rVV10": 0.07}}, {"quantity": "reaction energy", "definition": "The energy of the products apart less that of the reactants apart. It's negative where the step releases energy. The surface after was relaxed from this path's end, and may not be in its lowest form.", "eV": {"r²SCAN+rVV10": -0.28, "CCSD(T) on a cluster": -0.22, "HSE06-D3(BJ)": -0.21, "rev-vdW-DF2": -0.23, "RPBE": -0.38, "ωB97M-V on a cluster": -0.23}, "agreement": "The slab's 3 methods with dispersion agree on the sign, and span 0.07 eV, or 25% of r²SCAN+rVV10's value. RPBE, without dispersion, has the same sign as r²SCAN+rVV10.", "zero_point_term_to_add_eV": {"r²SCAN+rVV10": 0.0}}, {"quantity": "reaction energy before anything leaves", "definition": "The energy of the path's end less that of the reactants apart.", "eV": {"r²SCAN+rVV10": -0.82, "CCSD(T) on a cluster": -0.68, "HSE06-D3(BJ)": -0.69, "rev-vdW-DF2": -0.68, "RPBE": -0.46, "ωB97M-V on a cluster": -0.7}, "agreement": "The slab's 3 methods with dispersion agree on the sign, and span 0.14 eV, or 17% of r²SCAN+rVV10's value. RPBE, without dispersion, has the same sign as r²SCAN+rVV10.", "zero_point_term_to_add_eV": {"r²SCAN+rVV10": 0.09}}, {"quantity": "desorption energy of what leaves", "definition": "The energy of the products apart less that of the path's end. It includes the surface's relaxation afterwards, and no barrier to it was searched for.", "eV": {"r²SCAN+rVV10": 0.54, "CCSD(T) on a cluster": 0.47, "HSE06-D3(BJ)": 0.48, "rev-vdW-DF2": 0.46, "RPBE": 0.07, "ωB97M-V on a cluster": 0.48}, "agreement": "The slab's 3 methods with dispersion agree on the sign, and span 0.08 eV, or 15% of r²SCAN+rVV10's value. RPBE, without dispersion, has the same sign as r²SCAN+rVV10.", "zero_point_term_to_add_eV": {"r²SCAN+rVV10": -0.1}}], "rate_constants": {"about": "log₁₀ of rates in s⁻¹ over one saddle at one site, by harmonic transition-state theory. Each takes its method's energies, and r²SCAN+rVV10's quantum vibrations of the atoms that the zero-point terms cover, with those under 50 cm⁻¹ raised to that. The spread is that of the methods with dispersion. It isn't the whole error, since tunnelling, other paths, anharmonic motion and the other atoms' entropy are left out. None is given where a barrier is too low for the theory, or from a molecule that the method binds by under 3kT. They haven't been checked against measurements, and aren't rates of growth or etching.", "tables": [{"of": "From the gas over the saddle. It's for a free site and an ideal gas at 1 Torr, and holds while adsorbed molecules mostly desorb again. None is given where they would mostly fill the site.", "rates": [{"celsius": 250, "log10_per_second": {"r²SCAN+rVV10": -7.2, "CCSD(T) on a cluster": -9.3, "HSE06-D3(BJ)": -8.8, "rev-vdW-DF2": -7.3, "RPBE": -11.9, "ωB97M-V on a cluster": -8.1}, "spread_in_decades": 2.1}, {"celsius": 600, "log10_per_second": {"r²SCAN+rVV10": -3.3, "CCSD(T) on a cluster": -4.6, "HSE06-D3(BJ)": -4.3, "rev-vdW-DF2": -3.4, "RPBE": -6.2, "ωB97M-V on a cluster": -3.9}, "spread_in_decades": 1.3}]}, {"of": "From the path's start over the saddle. The molecule can desorb instead, so this doesn't rank gases by how readily they react.", "rates": [{"celsius": 25, "log10_per_second": {"r²SCAN+rVV10": -16.3, "CCSD(T) on a cluster": -18.1, "HSE06-D3(BJ)": -18.1, "rev-vdW-DF2": -15.9, "RPBE": -19.8, "ωB97M-V on a cluster": -16.6}, "spread_in_decades": 2.2}, {"celsius": 250, "log10_per_second": {"r²SCAN+rVV10": -4.2, "CCSD(T) on a cluster": -5.2, "HSE06-D3(BJ)": -5.2, "rev-vdW-DF2": -3.9, "RPBE": -6.1, "ωB97M-V on a cluster": -4.3}, "spread_in_decades": 1.3}, {"celsius": 600, "log10_per_second": {"r²SCAN+rVV10": 2.3, "CCSD(T) on a cluster": 1.7, "HSE06-D3(BJ)": 1.7, "rev-vdW-DF2": 2.5, "RPBE": 1.1, "ωB97M-V on a cluster": 2.2}, "spread_in_decades": 0.8}]}, {"of": "Backwards from the path's end over the saddle. The molecule can desorb instead, so this doesn't rank gases by how readily they react.", "rates": [{"celsius": 25, "log10_per_second": {"r²SCAN+rVV10": -17.3, "CCSD(T) on a cluster": -18.7, "HSE06-D3(BJ)": -17.9, "rev-vdW-DF2": -15.3, "RPBE": null, "ωB97M-V on a cluster": -17.0}, "spread_in_decades": 3.4}, {"celsius": 250, "log10_per_second": {"r²SCAN+rVV10": -4.8, "CCSD(T) on a cluster": -5.6, "HSE06-D3(BJ)": -5.1, "rev-vdW-DF2": -3.6, "RPBE": null, "ωB97M-V on a cluster": -4.6}, "spread_in_decades": 2.0}, {"celsius": 600, "log10_per_second": {"r²SCAN+rVV10": 1.9, "CCSD(T) on a cluster": 1.4, "HSE06-D3(BJ)": 1.7, "rev-vdW-DF2": 2.6, "RPBE": null, "ωB97M-V on a cluster": 2.0}, "spread_in_decades": 1.2}]}]}, "notes": ["A separate search over sites and conformers found no product of this equation alone that lies more than 0.05 eV below this path's."], "states": {"about": "All of these are r²SCAN+rVV10's, unless a key names another method. An atom's number is its place in the cell, and a bonded neighbour is any atom within about 1.3 times the sum of the covalent radii, which at a saddle can be a mere contact. Energies count from the surface before the step, with any arriving gas far away. An imaginary wavenumber is from DFT's curvature along a direction that the optimiser's model gave, so its size is roughly a lower limit. Stiff vibrations are the harmonic ones above 1300 cm⁻¹, of the atoms around the reacting bonds alone. A slab's gap and edges are those of the whole thin slab at its k-points, surface states and underside included, so they aren't the material's own. Where a molecule has no bound empty level, its LUMO is a state of its box. The dipole is the whole cell's, and is positive where its positive end is on top. Bader's charges are from VASP's smooth valence density, in basins that critic2 found, and in tests lay up to 0.23 e from those of our DFT code (about 6% of Si's, and 10% of H's). ", "in_order": [{"state": "the surface before the step", "is": "a minimum", "lengths_Å": {"Si85–O157": 1.64}, "stiff_vibrations_per_cm": [3390, 3432], "bonded_neighbours_Å": {"Si85": "O157 1.64, N99 1.71, N94 1.72, N79 1.74", "O157": "H158 0.98, Si85 1.64"}, "bader_charges_e": {"Si85": 3.13, "O157": -1.5}, "gap_eV": {"r²SCAN+rVV10": 3.91, "HSE06-D3(BJ)": 4.39}, "band_edges_from_the_vacuum_eV": {"r²SCAN+rVV10": {"highest_filled": -4.49, "lowest_empty": -0.58}, "HSE06-D3(BJ)": {"highest_filled": -5.08, "lowest_empty": -0.69}}, "dipole_e_Å": 0.55}, {"state": "the arriving gas", "is": "a molecule of HF", "lengths_Å": {"F159–H160": 0.92}, "stiff_vibrations_per_cm": [4055], "bonded_neighbours_Å": {"F159": "H160 0.92", "H160": "F159 0.92"}, "bader_charges_e": {"F159": -0.77, "H160": 0.77}, "homo_lumo_gap_eV": {"r²SCAN+rVV10": 9.72, "HSE06-D3(BJ)": 10.73}}, {"state": "the path's start", "is": "a minimum", "energy_eV": -0.73, "lengths_Å": {"Si85–F159": 3.29, "O157–H160": 1.54, "F159–H160": 0.97, "Si85–O157": 1.67}, "stiff_vibrations_per_cm": [3011, 3146, 3410], "bonded_neighbours_Å": {"Si85": "O157 1.67, N99 1.70, N94 1.71, N79 1.72", "O157": "H158 1.00, Si85 1.67", "F159": "H160 0.97", "H160": "F159 0.97"}, "bader_charges_e": {"Si85": 3.13, "O157": -1.49, "F159": -0.82, "H160": 0.76, "sum over the atoms from the gas": -0.06}, "gap_eV": {"r²SCAN+rVV10": 4.09, "HSE06-D3(BJ)": 4.59}, "dipole_e_Å": 0.24}, {"state": "the saddle", "is": "a saddle", "energy_eV": 0.92, "lengths_Å": {"Si85–F159": 1.72, "O157–H160": 0.97, "F159–H160": 1.78, "Si85–O157": 2.29}, "angles_deg": {"H160–F159–Si85": 91, "O157–Si85–F159": 68, "F159–H160–O157": 109, "Si85–O157–H160": 91}, "stiff_vibrations_per_cm": [1630, 2874, 3470, 3716], "bonded_neighbours_Å": {"Si85": "N99 1.70, N94 1.72, N79 1.80, F159 1.72", "O157": "H160 0.97, H158 1.01", "F159": "Si85 1.72", "H160": "O157 0.97"}, "bader_charges_e": {"Si85": 3.1, "O157": -1.36, "F159": -0.88, "H160": 0.68}, "gap_eV": {"r²SCAN+rVV10": 3.78, "HSE06-D3(BJ)": 4.23}, "dipole_e_Å": 0.66}, {"state": "the path's end", "is": "a minimum", "energy_eV": -0.82, "lengths_Å": {"Si85–F159": 1.62, "O157–H160": 0.96, "F159–H160": 2.1, "Si85–O157": 4.37}, "stiff_vibrations_per_cm": [1669, 3241, 3386, 3769], "bonded_neighbours_Å": {"Si85": "F159 1.62, N99 1.70, N94 1.71, N79 1.71", "O157": "H160 0.96, H158 0.99", "F159": "Si85 1.62", "H160": "O157 0.96"}, "bader_charges_e": {"Si85": 3.14, "O157": -1.33, "F159": -0.88, "H160": 0.65}, "gap_eV": {"r²SCAN+rVV10": 4.0, "HSE06-D3(BJ)": 4.52}, "dipole_e_Å": 0.36}, {"state": "the surface after the step", "is": "a minimum", "lengths_Å": {"Si85–F159": 1.61}, "stiff_vibrations_per_cm": [3374], "bonded_neighbours_Å": {"Si85": "F159 1.61, N99 1.70, N94 1.71, N79 1.72", "F159": "Si85 1.61"}, "bader_charges_e": {"Si85": 3.15, "F159": -0.87}, "gap_eV": {"r²SCAN+rVV10": 3.85, "HSE06-D3(BJ)": 4.3}, "band_edges_from_the_vacuum_eV": {"r²SCAN+rVV10": {"highest_filled": -4.42, "lowest_empty": -0.57}, "HSE06-D3(BJ)": {"highest_filled": -5.04, "lowest_empty": -0.74}}, "dipole_e_Å": 0.6}, {"state": "the leaving gas", "is": "a molecule of H₂O", "lengths_Å": {"O157–H160": 0.96}, "stiff_vibrations_per_cm": [1631, 3776, 3879], "bonded_neighbours_Å": {"O157": "H160 0.96, H158 0.96", "H160": "O157 0.96"}, "bader_charges_e": {"O157": -1.22, "H160": 0.61}, "homo_lumo_gap_eV": {"r²SCAN+rVV10": 7.2, "HSE06-D3(BJ)": 7.96}}]}, "structures": {"about": "Positions in Å of the reacting groups and the atoms that hold them, with the vacuum along +z. The minima and saddles are r²SCAN+rVV10's. The slab is periodic in its plane, so two bonded atoms may be printed a cell apart.", "the path's start": "N79 1.95 1.37 11.53; Si85 1.53 2.22 12.97; N94 2.19 3.79 13.18; N99 -0.16 2.41 12.93; O157 1.99 1.32 14.29; H158 1.91 0.35 14.04; F159 0.51 2.23 16.09; H160 1.12 1.81 15.47", "the saddle": "N79 1.91 1.37 11.66; Si85 1.44 2.23 13.17; N94 2.22 3.77 13.21; N99 -0.21 2.48 12.86; O157 2.97 0.97 14.31; H158 2.57 0.10 14.01; F159 1.01 2.03 14.82; H160 2.54 1.18 15.15", "the path's end": "N79 1.97 1.39 11.54; Si85 1.54 2.24 12.96; N94 2.19 3.80 13.17; N99 -0.15 2.39 12.95; O157 4.39 -0.09 15.33; H158 4.25 -1.02 15.03; F159 2.02 1.40 14.27; H160 3.53 0.35 15.27"}, "run_times": ["relaxations with the learned potential PET-MAD and D3(BJ) (158 atoms): 111 s on 8 vCPUs (AMD EPYC).", "search for the step's paths with the learned potential PET-MAD and D3(BJ) (160 atoms): 3,362 s on 16 vCPUs (AMD EPYC).", "starts for a second search with the learned potential PET-MAD and D3(BJ) (160 atoms): 431 s on 8 vCPUs (AMD EPYC).", "searches for saddles and their ends with a learned potential, and not DFT (160 atoms): 148 s on one shared H100.", "search for the lowest product with the learned potential PET-MAD and D3(BJ) (160 atoms): 365 s on 16 vCPUs (AMD EPYC).", "first guesses at the step's saddles with the learned potential PET-MAD and D3(BJ) (160 atoms): 495 s on 16 vCPUs (AMD EPYC).", "relaxations with a learned potential, and not DFT (157 atoms): 20 s on one shared H100.", "checks of the proposed structures with the learned potential PET-MAD and D3(BJ) (160 atoms): 46 s on 8 vCPUs (AMD EPYC).", "search for adsorbed complexes with the learned potential PET-MAD and D3(BJ) (160 atoms): 651 s on 16 vCPUs (Intel Xeon).", "single points of a molecule or a capped cluster in HSE06-D3(BJ), ωB97M-V, r²SCAN+rVV10, in a triple-zeta basis, in PySCF, 7 runs (2 to 14 atoms): 10 to 176 s each on 8 vCPUs (AMD EPYC).", "CCSD(T) of a molecule or a capped cluster in a triple-zeta basis, with MP2 in a quadruple-zeta one, in PySCF, 7 runs (2 to 14 atoms): 10 to 266 s each on 8 vCPUs (AMD EPYC)."]}